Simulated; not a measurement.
{"formula": "BaPd2Si", "space_group": "Pmmn", "property": "relaxed structure and formation energy", "method": {"name": "r²SCAN", "program": "dft", "known_error": "On alloys and other crystals with few anions or none in our tests, it missed measured formation enthalpies by 0.05 eV per atom and volumes by 1.5% on average. Its competing phases and elements may have used any of our builds. Put on one zero, their energies agreed within 0.13 meV per atom in nine of ten, but about one magnetic run in fifty ended in another state."}, "notes": ["A learned potential took the relaxation's first steps, and DFT finished it. No distortion of lower symmetry was looked for, except any that an order of spins or orbitals brings, so the crystal may be unstable against one.", "The hull is built from a list of measured and predicted phases of these elements, in the same method. Most of those were relaxed by a learned potential and then loosely by DFT, which in a few left the potential's cell as it was.", "In our tests the cohesive energies of 22 transition metals missed by 0.4 eV per atom on average, and a compound carries its elements' errors in proportion.", "The states at the Fermi level are averaged over about 0.1 eV.", "The formation energy is relative to bcc Ba, fcc Pd (ferromagnetic in r²SCAN, unlike the real metal; the moments lower that metal by about 10 meV per Pd atom) and diamond Si."], "caution": "Some of these results are doubtful; see the notes after them.", "structure": {"origin_choice": 2, "cell": {"a": 4.291, "b": 6.931, "c": 6.156}, "sites": [["Ba", "2a", 0.25, 0.25, 0.1302], ["Pd", "4e", 0.25, 0.0569, 0.6186], ["Si", "2b", 0.25, 0.75, 0.4032]], "relaxed_in": "r²SCAN", "before_relaxation": {"source": "a calculated one from the Alexandria database", "space_group": "Pmmn", "origin_choice": 2, "cell": {"a": 4.278, "b": 7.067, "c": 6.218}, "sites": [["Ba", "2a", 0.25, 0.25, 0.128], ["Pd", "4e", 0.25, 0.0578, 0.6204], ["Si", "2b", 0.25, 0.75, 0.4085]]}}, "values": {"formation_energy_eV_per_atom": -0.746, "energy_above_hull_meV_per_atom": 8, "cohesive_energy_eV_per_atom": 4.47, "band_gap_eV": 0.0, "states_at_fermi_level_per_eV_per_atom": 0.37, "unenhanced_sommerfeld_coefficient_mJ_per_K2_per_mol_of_atoms": 0.86, "density_g_per_cm3": 6.86, "volume_Å3_per_atom": 22.89, "magnetic_order": "none", "dimensions_of_bonding": 3, "is_polar": false, "nearest_neighbours_Å": {"Pd–Si": 2.51, "Ba–Pd": 3.29}, "neighbours": {"Ba": "8 Pd (2 at 3.29, 4 at 3.39 and 2 at 3.42 Å) and 6 Si (2 at 3.59, 2 at 3.85 and 2 at 3.92 Å)", "Pd": "3 Si (1 at 2.51 and 2 at 2.53 Å), 3 Pd (1 at 2.68 and 2 at 2.71 Å) and 4 Ba (1 at 3.29, 2 at 3.39 and 1 at 3.42 Å)", "Si": "6 Pd (2 at 2.51 and 4 at 2.53 Å) and 6 Ba (2 at 3.59, 2 at 3.85 and 2 at 3.92 Å)"}, "lowest_mixture_of_other_formulas": [{"formula": "BaPd3Si", "space_group": "I4_1md", "share_of_atoms": 0.625, "formation_energy_eV_per_atom": -0.724, "structure_is_by_analogy": true}, {"formula": "BaPdSi", "space_group": "P2_13", "share_of_atoms": 0.375, "formation_energy_eV_per_atom": -0.803, "structure_is_from": "the Materials Project"}], "energy_above_that_mixture_meV_per_atom": 8}, "notes_on_the_results": {"notes": ["Another structure of this formula, one from OQMD in space group Pnma, lies 3 meV per atom below the crystal, which counts as a tie, and has nearly the same volume.", "No lower state came from starting with parallel spins."]}, "run_times": {"relaxation_and_ground_state": ["The learned potential PET-MAD, first guess at the structure, which DFT may not use (8 atoms): 13 s on 4 vCPUs (AMD EPYC).", "r²SCAN single point, 5 runs (8 atoms): from 8 s (200 k-points, light settings) to 19 s (480 k-points) on 4 vCPUs (AMD EPYC), summing to 70 s.", "r²SCAN relaxation, 2 runs (8 atoms, 5 steps): 10 s (210 k-points) and 16 s (480 k-points) on 16 vCPUs (AMD EPYC).", "r²SCAN single point with band energies (8 atoms, 240 k-points, bands at 220 k-points): 9 s on 16 vCPUs (AMD EPYC).", "Together these used 15 vCPU-minutes."]}}